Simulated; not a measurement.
{"series": "XPS lines: Interstitials at interface 1, in a stack of monoclinic HfO₂(010) between Pt(111) electrodes, by the element", "what_changes": "the element. The atom with the hole differs too, as each member says", "about": "These values are gathered from the members' own records, and the series may have further members that aren't given here. A pair of members is compared in the methods that have both. The methods disagree on it if two put it in opposite orders, each by more than any stated margin, and it's otherwise too close to tell if one is within that margin. Signs are counted likewise. A percentage is null where the mean size is within the margin. Agreement between methods doesn't show that they're right.", "quantities": [{"quantity": "the change that the defect makes in an atom's Hf 4f binding energy, in eV", "methods_and_checks": ["XPS binding energies by ΔSCF in VASP 6.6.1, with plane waves to 420 eV and PAW potentials, in the meta-GGA r²SCAN, the meta-GGA LAK and the GGA PBEsol, each self-consistent. A binding energy is the total energy with one core electron taken from one atom, less the ground state's, with the atoms held. The valence electrons relax about the hole. The hole is spherical and has no spin, and the other core electrons are frozen, so there are no multiplets, spin–orbit splittings, satellites or widths. The structures were relaxed beforehand in our DFT code's r²SCAN. The runs have the one k-point (¼, ¼, 0), 0.2 eV of Gaussian smearing and no spin. The electron goes to the Fermi level, so the cell stays neutral. The hole's periodic images are removed by this study's own model of a Gaussian charge between grounded plates, with the oxide's calculated optical permittivity. The metal's electrons screen the hole, partly on its own atom, whose gain is counted in the bands within about 1 eV of the Fermi level. Holes are made only in the metal and within about 5.5 Å of it, since in so small a cell a further one and its images can pull the oxide's conduction band down to the Fermi level. The defect has the lowest form that a search found near its site, from starts that were built by rule or proposed by learned potentials. It's named as it was built, and its bonds show what it became. Only a few of the added and near atoms have a hole. Most near ones were picked for a bond to an added atom or for the largest change of their potential in our DFT code, so they aren't typical. The Fermi level sets its charge. Its own images are removed by that model too, with the static permittivity and a charge that is fitted to the far atoms' levels. Each binding energy is calculated as a difference from the same line in a gas. A shift uses no measured value. Against measurements, this study's HSE06 values (r²SCAN's at metals) were off on average by 0.32 eV (28.4%) in 55 shifts of atoms at interfaces or defects (with the right sign in 50 of the 51 of 0.3 eV or more), 0.33 eV (12.1%) in 16 shifts between layers (with the right sign in 16 of the 16 of 0.3 eV or more) and 0.42 eV (42% of a typical shift of 1 eV) in 38 lines counted from another element's or from a metal's Fermi level. Our marks are 25% with nine right signs in ten for each of the first two groups, and 0.5 eV for the third. By those, the first misses. Without GeO₂'s values, whose miss led us to change Ge's PAW file, the first group was 0.29 eV (26.6%) off, and the first misses. 49 more measured values have no calculated one. A measured peak's assignment to a bonding is itself often inferred, and some were measured on another shell, as Ga's and Ge's 3d. As a test of the frozen core, HSE06's shifts between gas molecules were set against all-electron ΔSCF in PySCF: Hf 4f was, on average over 3 shifts, 0.29 eV (21%) too large. Each value is one atom's, in one small model, and atoms of one bonding differ by a few tenths of an eV in a glass. The core is frozen but for the hole."], "members": [{"member": "interstitial F, 1.9 Å into the monoclinic HfO₂(010) from the electrode's outer plane at interface 1: Hf93, bonded to the added F, with bonds to six O and one F", "r²SCAN": 0.12, "LAK": 0.14, "PBEsol": 0.1}, {"member": "interstitial N, 1.2 Å outside the electrode's outer plane at interface 1: Hf89, bonded to the added N, with bonds to four O, one N and one Pt", "r²SCAN": 0.31, "LAK": 0.33, "PBEsol": 0.27}, {"member": "interstitial O, 1.9 Å into the monoclinic HfO₂(010) from the electrode's outer plane at interface 1: Hf93, bonded to the added O, with bonds to seven O", "r²SCAN": -0.2, "LAK": -0.19, "PBEsol": -0.2}], "agreement": {"margin": 0.1, "all methods": {"on_each_member's_sign": {"agree": 2, "disagree": 0, "too_close_to_tell": 1}, "on_each_pair's_order": {"agree": 3, "disagree": 0}}, "LAK against r²SCAN": {"on_each_member's_sign": {"agree": 3, "disagree": 0}, "on_each_pair's_order": {"agree": 3, "disagree": 0}, "mean_difference": 0.0167, "mean_absolute_difference_as_percent_of_the_mean_size": 7.9, "mean_absolute_difference_in_changes_between_members_as_percent_of_their_mean_size": 2.0}, "PBEsol against r²SCAN": {"on_each_member's_sign": {"agree": 2, "disagree": 0, "too_close_to_tell": 1}, "on_each_pair's_order": {"agree": 3, "disagree": 0}, "mean_difference": -0.02, "mean_absolute_difference_as_percent_of_the_mean_size": 9.5, "mean_absolute_difference_in_changes_between_members_as_percent_of_their_mean_size": 7.8}}}, {"quantity": "the change that the defect makes in an atom's O 1s binding energy, in eV", "methods_and_checks": ["XPS binding energies by ΔSCF in VASP 6.6.1, with plane waves to 420 eV and PAW potentials, in the meta-GGA r²SCAN, the meta-GGA LAK and the GGA PBEsol, each self-consistent. A binding energy is the total energy with one core electron taken from one atom, less the ground state's, with the atoms held. The valence electrons relax about the hole. The hole is spherical and has no spin, and the other core electrons are frozen, so there are no multiplets, spin–orbit splittings, satellites or widths. The structures were relaxed beforehand in our DFT code's r²SCAN. The runs have the one k-point (¼, ¼, 0), 0.2 eV of Gaussian smearing and no spin. The electron goes to the Fermi level, so the cell stays neutral. The hole's periodic images are removed by this study's own model of a Gaussian charge between grounded plates, with the oxide's calculated optical permittivity. The metal's electrons screen the hole, partly on its own atom, whose gain is counted in the bands within about 1 eV of the Fermi level. Holes are made only in the metal and within about 5.5 Å of it, since in so small a cell a further one and its images can pull the oxide's conduction band down to the Fermi level. The defect has the lowest form that a search found near its site, from starts that were built by rule or proposed by learned potentials. It's named as it was built, and its bonds show what it became. Only a few of the added and near atoms have a hole. Most near ones were picked for a bond to an added atom or for the largest change of their potential in our DFT code, so they aren't typical. The Fermi level sets its charge. Its own images are removed by that model too, with the static permittivity and a charge that is fitted to the far atoms' levels. Each binding energy is calculated as a difference from the same line in a gas, and put on an absolute scale by the measured O 1s at 539.9 eV in H₂O (as given in Huang, J. Chem. Theory Comput., 20, 7990, 2024). A shift uses no measured value. Against measurements, this study's HSE06 values (r²SCAN's at metals) were off on average by 0.32 eV (28.4%) in 55 shifts of atoms at interfaces or defects (with the right sign in 50 of the 51 of 0.3 eV or more), 0.33 eV (12.1%) in 16 shifts between layers (with the right sign in 16 of the 16 of 0.3 eV or more) and 0.42 eV (42% of a typical shift of 1 eV) in 38 lines counted from another element's or from a metal's Fermi level. Our marks are 25% with nine right signs in ten for each of the first two groups, and 0.5 eV for the third. By those, the first misses. Without GeO₂'s values, whose miss led us to change Ge's PAW file, the first group was 0.29 eV (26.6%) off, and the first misses. 49 more measured values have no calculated one. A measured peak's assignment to a bonding is itself often inferred, and some were measured on another shell, as Ga's and Ge's 3d. Of the shifts in the first two groups, O's 12 were 0.50 eV (32.1%) off. As a test of the frozen core, HSE06's shifts between gas molecules were set against all-electron ΔSCF in PySCF: O 1s was, on average over 15 shifts, 0.02 eV (1%) off. Each value is one atom's, in one small model, and atoms of one bonding differ by a few tenths of an eV in a glass. The core is frozen but for the hole."], "members": [{"member": "interstitial F, 1.9 Å into the monoclinic HfO₂(010) from the electrode's outer plane at interface 1: O105, 2.5 Å from the defect's centre, with bonds to four Hf", "r²SCAN": -0.26, "LAK": -0.25, "PBEsol": -0.24}, {"member": "interstitial N, 1.2 Å outside the electrode's outer plane at interface 1: O102, 3.8 Å from the defect's centre, with bonds to four Hf", "r²SCAN": 0.05, "LAK": 0.04, "PBEsol": 0.05}, {"member": "interstitial O, 1.9 Å into the monoclinic HfO₂(010) from the electrode's outer plane at interface 1: O97, 2.6 Å from the defect's centre, with bonds to three Hf", "r²SCAN": -0.32, "LAK": -0.32, "PBEsol": -0.29}], "agreement": {"margin": 0.1, "all methods": {"on_each_member's_sign": {"agree": 2, "disagree": 0, "too_close_to_tell": 1}, "on_each_pair's_order": {"agree": 2, "disagree": 0, "too_close_to_tell": 1}}, "LAK against r²SCAN": {"on_each_member's_sign": {"agree": 2, "disagree": 0, "too_close_to_tell": 1}, "on_each_pair's_order": {"agree": 2, "disagree": 0, "too_close_to_tell": 1}, "mean_difference": 0.0, "mean_absolute_difference_as_percent_of_the_mean_size": 3.2, "mean_absolute_difference_in_changes_between_members_as_percent_of_their_mean_size": 5.4}, "PBEsol against r²SCAN": {"on_each_member's_sign": {"agree": 2, "disagree": 0, "too_close_to_tell": 1}, "on_each_pair's_order": {"agree": 2, "disagree": 0, "too_close_to_tell": 1}, "mean_difference": 0.0167, "mean_absolute_difference_as_percent_of_the_mean_size": 7.9, "mean_absolute_difference_in_changes_between_members_as_percent_of_their_mean_size": 8.1}}}, {"quantity": "the change that the defect makes in an atom's Pt 4f binding energy, in eV", "methods_and_checks": ["XPS binding energies by ΔSCF in VASP 6.6.1, with plane waves to 420 eV and PAW potentials, in the meta-GGA r²SCAN, the meta-GGA LAK and the GGA PBEsol, each self-consistent. A binding energy is the total energy with one core electron taken from one atom, less the ground state's, with the atoms held. The valence electrons relax about the hole. The hole is spherical and has no spin, and the other core electrons are frozen, so there are no multiplets, spin–orbit splittings, satellites or widths. The structures were relaxed beforehand in our DFT code's r²SCAN. The runs have the one k-point (¼, ¼, 0), 0.2 eV of Gaussian smearing and no spin. The electron goes to the Fermi level, so the cell stays neutral. The hole's periodic images are removed by this study's own model of a Gaussian charge between grounded plates, with the oxide's calculated optical permittivity. The metal's electrons screen the hole, partly on its own atom, whose gain is counted in the bands within about 1 eV of the Fermi level. Holes are made only in the metal and within about 5.5 Å of it, since in so small a cell a further one and its images can pull the oxide's conduction band down to the Fermi level. The defect has the lowest form that a search found near its site, from starts that were built by rule or proposed by learned potentials. It's named as it was built, and its bonds show what it became. Only a few of the added and near atoms have a hole. Most near ones were picked for a bond to an added atom or for the largest change of their potential in our DFT code, so they aren't typical. The Fermi level sets its charge. Its own images are removed by that model too, with the static permittivity and a charge that is fitted to the far atoms' levels. Each binding energy is calculated as a difference from the same line in a gas. A shift uses no measured value. Against measurements, this study's HSE06 values (r²SCAN's at metals) were off on average by 0.32 eV (28.4%) in 55 shifts of atoms at interfaces or defects (with the right sign in 50 of the 51 of 0.3 eV or more), 0.33 eV (12.1%) in 16 shifts between layers (with the right sign in 16 of the 16 of 0.3 eV or more) and 0.42 eV (42% of a typical shift of 1 eV) in 38 lines counted from another element's or from a metal's Fermi level. Our marks are 25% with nine right signs in ten for each of the first two groups, and 0.5 eV for the third. By those, the first misses. Without GeO₂'s values, whose miss led us to change Ge's PAW file, the first group was 0.29 eV (26.6%) off, and the first misses. 49 more measured values have no calculated one. A measured peak's assignment to a bonding is itself often inferred, and some were measured on another shell, as Ga's and Ge's 3d. As a test of the frozen core, HSE06's shifts between gas molecules were set against all-electron ΔSCF in PySCF: Pt 4f was, in one shift, 0.19 eV (4%) too large. Each value is one atom's, in one small model, and atoms of one bonding differ by a few tenths of an eV in a glass. The core is frozen but for the hole."], "members": [{"member": "interstitial F, 1.9 Å into the monoclinic HfO₂(010) from the electrode's outer plane at interface 1: Pt76, bonded to the added F, with bonds to nine Pt and one F", "r²SCAN": 0.08, "LAK": 0.06, "PBEsol": 0.1}, {"member": "interstitial N, 1.2 Å outside the electrode's outer plane at interface 1: Pt74, bonded to the added N, with bonds to seven Pt and one N", "r²SCAN": 0.57, "LAK": 0.56, "PBEsol": 0.56}, {"member": "interstitial O, 1.9 Å into the monoclinic HfO₂(010) from the electrode's outer plane at interface 1: Pt76, bonded to the added O, with bonds to nine Pt and one O", "r²SCAN": 0.63, "LAK": 0.63, "PBEsol": 0.61}], "agreement": {"margin": 0.1, "all methods": {"on_each_member's_sign": {"agree": 2, "disagree": 0, "too_close_to_tell": 1}, "on_each_pair's_order": {"agree": 2, "disagree": 0, "too_close_to_tell": 1}}, "LAK against r²SCAN": {"on_each_member's_sign": {"agree": 2, "disagree": 0, "too_close_to_tell": 1}, "on_each_pair's_order": {"agree": 2, "disagree": 0, "too_close_to_tell": 1}, "mean_difference": -0.01, "mean_absolute_difference_as_percent_of_the_mean_size": 2.3, "mean_absolute_difference_in_changes_between_members_as_percent_of_their_mean_size": 3.6}, "PBEsol against r²SCAN": {"on_each_member's_sign": {"agree": 2, "disagree": 0, "too_close_to_tell": 1}, "on_each_pair's_order": {"agree": 2, "disagree": 0, "too_close_to_tell": 1}, "mean_difference": -0.00333, "mean_absolute_difference_as_percent_of_the_mean_size": 3.9, "mean_absolute_difference_in_changes_between_members_as_percent_of_their_mean_size": 7.3}}}]}